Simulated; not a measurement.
{"formula": "La2Ir2Si2C", "space_group": "C2/m", "property": "optical response and colour of a metal", "method": {"name": "r²SCAN", "program": "dft", "known_error": "In our tests on 21 metals, its reflectance near 633 nm missed the measured one by 4 percentage points in the median, but by 19 to 28 in copper, TiN and AuAl₂, and in an earlier test by 38 in VN."}, "notes": ["The spectrum is that of independent particles, without local fields or spin–orbit coupling. The free electrons' damping isn't calculated, but taken as 0.1 eV. The transitions between bands are smeared by 0.1 eV, and their lifetimes, which would smooth peaks and dips, are left out.", "A reflectance is a flat surface's at normal incidence, and the colour is that of its mirror reflection in daylight. They and ε are means over polarisations. The film is free-standing and has that mean ε, and the sunlight is AM1.5G. The sphere is far smaller than the wavelength, and a value for a range is a mean over photon energy.", "r²SCAN misplaces the f levels of La, so the transitions from or to them are unreliable.", "The lowest plasmon is taken as the first energy at which ε₁ rises through zero with an ε₂ under 2, or under 5 if that zero is sharp. The strongest peak of energy loss can lie far higher. Over 8 eV ε₁ often grazes zero, so the plasmon can be many eV wide, and another zero could have counted. Its energy hasn't been tested against measurement."], "structure": {"cell": {"a": 11.37, "b": 4.105, "c": 7.222, "beta": 127.3}, "sites": [["La", "4i", 0.4339, 0, 0.6869], ["Ir", "4i", 0.1907, 0, 0.0728], ["Si", "4i", 0.1803, 0, 0.7284], ["C", "2a", 0, 0, 0]], "relaxed_in": "r²SCAN", "starting_structure": "a calculated one from the Alexandria database"}, "values": {"unscreened_plasma_energy_of_free_electrons_eV": 3.0, "least_unscreened_plasma_energy_over_polarisations_eV": 2.14, "polarisation_of_plasmon_and_onset": "in the direction in which the crystal conducts best", "lowest_plasmon_eV": 15.17, "interband_onset_eV": null, "reflectance_percent": {"450 nm": 45, "550 nm": 46, "633 nm": 47, "650 nm": 47}, "permittivity_at_633_nm": {"ε1": 6.2, "ε2": 16}, "interband_ε2": {"0.5 eV": 21, "0.75 eV": 17, "1 eV": 26, "1.25 eV": 22, "1.5 eV": 18, "2 eV": 16, "3 eV": 12, "5 eV": 9.1}, "colour_CIELAB": {"L*": 73, "a*": 1, "b*": 2, "C*": 2}, "sunlight_absorbed_by_an_opaque_piece_percent": 52, "daylight_through_a_10_nm_film_percent": 28, "width_of_hyperbolic_range_eV": 0.0, "absorption_of_a_small_sphere_in_water_um2_per_um3": {"400 to 700 nm": 14, "700 to 1350 nm": 4.8}, "mean_interband_ε2_from_800_to_2500_nm": 20}, "ground_state": {"method": "r²SCAN", "program": "dft", "energy_above_hull_meV_per_atom": 80, "magnetic_order": "none"}, "notes_on_the_results": {"notes": ["The free electrons' plasma energy is 3.00 eV (3.4 along b, 3.3 nearly perpendicular to the bc plane and 2.1 at 5° from c). The plasmon is given for light polarised in the direction in which the crystal conducts best. That polarisation's ε₁ first rises through zero at 0.76 eV, but with an ε₂ of 14 that is too damped to count as a plasmon. The lowest zero that is sharp, or has little loss, is the plasmon at 15.17 eV.", "Up to 8 eV, the mean ε₂ of the transitions between bands has a local peak of 26 at 1.0 eV. For light polarised in the direction in which the crystal conducts best, the ε₂ of the transitions between bands is already over 1 at 0.3 eV, the lowest energy that is looked at, so no onset is given. A clear window, in which it stays under 1 just above the plasmon, is looked for only where the plasmon lies under 5 eV.", "At 633 nm, depending on the polarisation, the reflectance runs from 43 to 52%, a contrast of 8 points by the unrounded values.", "The absorption of a small sphere of it in water has no strong, clear peak between 0.5 and 5 eV, but rises to 48 μm² per μm³ by 5 eV. The sphere's plasmon needs ε₁ near −3.5 and a small ε₂.", "From 3.52 eV to 6.95 eV, ε₁ is negative for one polarisation and positive for another, and that is the widest of several such stretches. But to count as hyperbolic it has to be larger in size than ε₂ in both, and no such range is 0.05 eV wide. Within that stretch it comes nearest at 4.48 eV, where ε is −2.2 + 9.1i at 17° from a and 2.7 + 11i at 20° from c."]}, "run_times": {"this_property": ["r²SCAN single point with independent-particle optics (7 atoms, 450 k-points, 109 bands, k·p interpolation between the k-points): 1.7 min on 4 vCPUs (AMD EPYC)."]}}